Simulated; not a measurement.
{"film": "amorphous In–Ga oxide (In:Ga = 1:5)", "defect": "one added H", "method": "Plane-wave PAW DFT in VASP 6.6.1, with the potentials In_d, Ga_d_GW, Zn, O and H, at 450 eV, in a periodic amorphous cell of about 72 metal atoms, made self-consistent at the one k-point (¼, ¼, ¼). Each run begins with a rough one in PBEsol, which in a charged cell gives a BRMIX warning, as it starts from neutral atoms. Every run is a single point at a structure that r²SCAN relaxed in our DFT code, in a cell that a learned potential had quenched. A defect's structure is a minimum from a search about one site. It needn't be the lowest there, nor its charge the stable one. The cell has one defect for about 100 O, and a uniform background cancels any charge. Its O are matched to the perfect film's by the least movement, which also names any vacant site, and a distance from the defect is from the nearest of that site and its H. r²SCAN and LAK are meta-GGAs, and HSE06 is a screened hybrid. A shift is a core electron's binding energy, as XPS sees it, less its element's mean in the perfect cell. An initial-state shift has no hole, and is that of the depth of r²SCAN's 1s level, for the metals too. A shift with the hole comes from the cost in total energy of taking an electron from one atom's O 1s, In 3d, Ga 2p or Zn 2p shell and out of the cell, while the valence electrons relax, without spin, and the atoms and the other core electrons are held. That cost less the 1s level's depth is set against its mean over eight O, or two atoms of that metal, drawn at random from the perfect cell, and the difference is added to the initial-state shift. A defect's cell is aligned with the perfect one on the levels of the half of the atoms that lie furthest from the defect. The atoms described are any hydroxyl's O, the nearest metal to any H on metal and, where electrons are trapped, the nearby metal or pair of metals whose spheres gain most s electrons in r²SCAN. Beside an H, those must also match the metals that hold the electrons in our DFT code. If that leaves no O or no metal, the most changed one is added, which is that within 4 Å whose 1s level the defect moves most, up or down. In, Ga and Zn count as bonded to O within 2.65, 2.35 and 2.5 Å, and to H within 2.45, 2.2 and 2.25, and H to O within 1.3.", "film's_making": "The film is modelled by 8 cubic, periodic and stoichiometric cells of 180 atoms, with no surface and no hydrogen of their own. A learned potential cooled each from a melt, at 10 K/ps from 1,900 to 700 K, at no pressure. r²SCAN relaxed the cells to zero pressure, though a cube keeps a shear stress of about 1 GPa, and aged them: it put a vacancy (neutral, and +2) or a proton at each O, or a hydride beside each metal atom, relaxed, undid that and relaxed again, and kept any form that was over 0.04 eV lower with no O–O or metal–metal bond. A wider search can still find lower ones. A sputtered or ALD film isn't made so, and its structure may differ.", "known_errors": "An initial-state shift can have the wrong sign beside a defect: in our first 450 or so defects, r²SCAN's hole added 0.4 to 1.0 eV at a hydroxyl, and took 0.3 to 1.0 eV from a metal with trapped electrons, 0.2 ± 0.1 from a hydride's metal and 0.1 ± 0.2 from an O beside a vacancy. Beside a charged defect that was alone, with no free carriers, the shifts would be roughly 0.2 eV higher for each positive charge and lower for each negative one, which can be 100% of them, and that isn't added. The few drawn atoms leave the zero of the shifts with a hole unsure by about 0.04 eV, or 8% of a shift of 0.5 eV. In five defects' cells, a cutoff of 600 eV or four k-points moved r²SCAN's shifts by at most 0.01 eV, or 2% of their mean size. Between gases, such shifts were within about 5% of those of PySCF with all electrons, though each metal had only two or three gases. No larger cell was tried, and no second code has repeated a film.", "lab_check": "Against hydroxyls' measured O 1s shifts in eight crystalline hydroxides and oxyhydroxides, r²SCAN's were 14% (0.16 eV) off on average, mostly too small, which passes our bar of 25%. LAK's and HSE06's were 12% off. In amorphous InGaZnO₄, ZnGa₂O₄ and ZnAl₂O₄, seven separations of O 1s from a metal's line, less the same in that metal's own oxide, were 92% (0.23 eV) off in r²SCAN, which misses that bar, though the sources themselves scatter by 0.1 to 0.3 eV. The shifts of metal–metal bonds in GaSe and InSe had the right sign and were 33% too small, but are too few for a test. No shift at a vacancy or a hydride was checked.", "series": "XPS shifts: added H atoms in amorphous In–Ga oxide (In:Ga = 1:5)", "cell": {"name": "cell 6, site 127", "atoms_with_no_defect": "In12 Ga60 O108", "side_Å": 13.13, "film's_density_g/cm³": 5.5}, "charge": "+1", "hydrogen_is": "a hydroxyl", "atoms_within_4_Å_of_the_defect_or_described_below,_by_their_numbers_in_this_cell,_xyz_in_Å": "H 180: 0.00 0.00 0.00; O 144: -0.74 -0.57 -0.46; O 138: 0.79 0.98 0.65; Ga 25: 0.31 2.19 -0.57; Ga 63: -0.17 -2.16 -1.28; In 7: -1.58 -1.45 1.36; Ga 71: 2.43 0.18 0.79; O 145: 2.39 -1.59 0.13; O 132: 1.51 1.60 -1.87; O 103: -0.67 -0.19 2.85; O 94: -1.44 2.56 -0.55; Ga 28: -2.72 1.24 -0.31; O 127: -0.44 -2.99 0.40; O 149: -2.77 0.47 1.35; O 128: 0.37 -1.07 -3.07; O 162: -3.12 0.02 -1.64; O 75: 2.41 0.32 2.64; O 112: -1.03 1.34 -3.25; In 6: -1.78 -0.63 -3.26; Ga 44: -2.08 0.95 3.00; Ga 67: 0.99 -0.46 3.66; O 104: 1.36 -3.11 -1.75; O 136: -1.72 -2.53 -2.30; O 73: 1.30 -2.24 2.84; Ga 41: 2.12 -2.92 1.40; In 2: 0.96 0.87 -3.73", "atoms": [{"line": "O 1s of atom 144", "is": "a hydroxyl's O", "neighbours_(and_how_many_O_each_metal_has)": "Ga at 1.87 Å (5 O), In at 2.19 Å (6 O); H at 1.040 Å", "from_the_defect_Å": 1.04, "in_the_perfect_film": "Ga at 1.86 Å (5 O), Ga at 1.87 Å (4 O), In at 2.22 Å (6 O)", "moved_from_there_Å": 0.13, "initial-state_shift_in_r²SCAN_eV": -0.09, "of_which_the_change_from_the_perfect_film_eV": 0.19, "shift_with_the_hole_eV": {"r²SCAN": 0.2, "LAK": 0.27, "HSE06": 0.16}}, {"line": "Ga 2p of atom 25", "is": "the most changed metal within 4 Å", "neighbours": "O at 1.79, 1.79, 1.87 and 1.94 Å; nearest metal Ga at 2.69 Å", "from_the_defect_Å": 2.29, "in_the_perfect_film": "O at 1.77, 1.84, 1.86 and 1.87 Å; nearest metal Ga at 2.99 Å", "moved_from_there_Å": 1.0, "initial-state_shift_in_r²SCAN_eV": -0.03, "of_which_the_change_from_the_perfect_film_eV": 0.66, "shift_with_the_hole_eV": {"r²SCAN": -0.05, "LAK": -0.05, "HSE06": -0.06}}], "other_atoms_within_4_Å": {"columns": "the atom (and its neighbours), its distance from the defect in Å, its initial-state shift in r²SCAN, and the change in that from the perfect film, in eV", "rows": ["O 138 (Ga2) 1.42 -0.79 0.70", "Ga 63 (5 O) 2.52 -0.01 0.05", "In 7 (6 O) 2.54 -0.25 -0.07", "Ga 71 (4 O) 2.56 -0.41 0.31", "O 145 (Ga3) 2.88 0.30 0.03", "O 132 (InGa2) 2.88 -0.10 -0.01", "O 103 (InGa2) 2.94 -0.50 -0.05", "O 94 (Ga3) 2.99 0.06 0.06", "Ga 28 (4 O) 3.00 -0.21 -0.13", "O 127 (InGa2) 3.05 -0.17 -0.03", "O 149 (InGa2) 3.12 -0.42 -0.14", "O 128 (In2Ga2) 3.27 -0.11 0.02", "O 162 (InGa2) 3.52 -0.14 -0.10", "O 75 (Ga3) 3.59 -0.51 0.16", "O 112 (In2Ga) 3.66 -0.05 -0.04", "In 6 (6 O) 3.76 -0.11 -0.09", "Ga 44 (4 O) 3.77 0.11 -0.05", "Ga 67 (5 O) 3.82 -0.47 0.01", "O 104 (Ga4) 3.82 0.07 0.04", "O 136 (InGa2) 3.82 -0.07 -0.06", "O 73 (InGa2) 3.85 -0.45 0.01", "Ga 41 (4 O) 3.87 -0.16 0.06", "In 2 (5 O) 3.95 -0.17 -0.05"]}, "initial-state_shifts_in_r²SCAN_of_the_cell's_107_O_other_than_a_hydroxyl's": {"mean_change_from_the_perfect_film_of_the_14_within_4_Å_eV": 0.04, "greatest_eV": {"here": 0.89, "at_the_same_sites_in_the_perfect_film": 0.89}, "number_over_+0.8_eV": {"here": 1, "at_the_same_sites_in_the_perfect_film": 1}}, "rough_addition_to_the_shifts_beside_the_defect_if_it_were_alone,_with_no_background_or_free_carriers,_as_a_point_charge_in_the_film's_calculated_static_permittivity_eV": 0.21, "mean_seconds_for_one_hole_on_16_vCPUs,_with_the_last_two_starting_from_r²SCAN's_orbitals": {"the start in PBEsol": 312, "r²SCAN": 502, "LAK": 622, "HSE06": 3453}, "run_times": ["r²SCAN ground state, with core levels and field gradients, in VASP, 2 runs (180 to 181 atoms): 546 to 748 s each on 16 vCPUs (Intel Xeon).", "single points with a core hole in r²SCAN, then LAK, then HSE06, in VASP, 2 runs (181 atoms): 3,901 to 5,878 s each on 16 vCPUs (AMD EPYC).", "LAK ground state, with core levels and field gradients, in VASP (181 atoms): 721 s on 16 vCPUs (Intel Xeon).", "HSE06 ground state, with core levels and field gradients, in VASP (181 atoms): 2,879 s on 16 vCPUs (Intel Xeon)."]}